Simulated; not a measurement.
{"formula": "Ba7CaIr2O12", "space_group": "R32", "property": "lattice thermal conductivity", "of": {"temperature_K": 600}, "method": {"name": "the phonons' Boltzmann equation with three-phonon, four-phonon and isotope scattering but none by spins, and wave-like tunnelling between branches, on forces from r²SCAN", "program": "The DFT code, phono3py 4.13 and FourPhonon 1.3, with our own scripts for the force constants", "known_error": "Our test against measurement left out runs that failed such a check."}, "notes": ["Ba and Ca are ordered here on sites with like surroundings, over which a real sample may mix them at random. The conductivity is the ordered model's. Scattering by disorder is left out, so the disordered alloy's may be several times lower, above all where it mixes unlike masses.", "An element's sites are numbered in the order in which the structure lists them.", "Wavevectors q are in the reciprocal axes of the conventional cell.", "The values leave out spin–orbit coupling.", "The remaining notes are on the crystal's structure and ground state.", "The ground state's two gaps alone don't show whether spin–orbit coupling has inverted the bands.", "The magnetic orders were compared without spin–orbit coupling, which is strong on Ir, and can change which is lowest.", "r²SCAN can choose the wrong magnetic order, or give one to a crystal that really has none."], "caution": "Some of these results are doubtful; see the notes after them.", "structure": {"cell": {"a": 10.262, "c": 12.195}, "sites": [["Ba", "3a", 0, 0, 0], ["Ba", "9d", 0.3645, 0, 0], ["Ba", "9e", 0.6385, 0, 0.5], ["Ca", "3b", 0, 0, 0.5], ["Ir", "6c", 0, 0, 0.2583], ["O", "18f", 0.0202, 0.1739, 0.1599], ["O", "18f", 0.0192, 0.8495, 0.6406]], "relaxed_in": "r²SCAN", "starting_structure": "a guess, made by putting other elements into another crystal's structure, and relaxing or resizing it with learned potentials"}, "values": {"conductivity_W_per_m_K": null}, "ground_state": {"method": "r²SCAN", "program": "dft", "energy_above_hull_meV_per_atom": 8, "magnetic_order": "ferromagnetic", "kind_of_order_is_decided_in_this_method": false}, "notes_on_the_results": {"notes": ["The conductivity isn't settled, since the fitted force constants miss the cubic forces by 40.7%, where the limit is 25%. That is a failure of the fit, which in a magnet or a metal can come of the electrons changing their state as the atoms move.", "Its phonons' widths are on average 10.5% of their frequencies, where we trust this perturbation theory only up to 8%. The solution itself came to 1.18 W/(m K), as a mean over directions. That and the figures below may be far off, and count as no values. In our tests, crystals that were too anharmonic mostly came out at 0.4 to 0.9 times their measured conductivities, but CuI at 4 times. The force constants were fitted to the forces in 64 randomly displaced supercells, without the long-range forces of Born charges, for which the crystal's gap in r²SCAN is too narrow.", "By direction, the solution came to 1.08 W/(m K) in the plane of a and b, and 1.39 along c.", "The forces are those of the ferromagnetic state that was calculated, at 0 K. Its spins then have less symmetry than the crystal, so the fit averages the force constants over their domains, and misses the harmonic forces by 9.1%. Heat that the spins carry is left out, and so is their scattering of phonons. That scattering would lower the lattice's part, above all where the spins are disordered. In our test at 300 K, MnF₂, MnO and MnTe, and NiO and Fe₂O₃ with a U, came out at 0.7 to 1.4 times their measured conductivities, but Cr₂O₃ at 3.4 times.", "The heat capacity is 2.37 MJ/(m³ K). In displacements as large as classical thermal motion's, the cubic forces are 24% of the harmonic ones. The strongest bonds set that figure, which says little of a loosely held atom. Over all the modes, most of which carry little heat, the phonons' widths are on average 10.5% of their frequencies. Four-phonon collisions make 9% of the scattering of those that carry the heat.", "Half of the heat is carried by phonons below 43 cm⁻¹, and nine tenths below 119, in a spectrum that reaches 543. Half is carried by free paths of over 8.2 nm, in modes that hold 0.60% of the heat capacity. Half is carried by phonons that are faster than 2.2 km/s, and half by those that live longer than 3.2 ps. These medians follow whichever modes still carry the heat, so more scattering can raise them.", "By frequency, in steps of 50 cm⁻¹ from zero, the shares of the heat are 58, 28, 7, 1, 1 and 1%, with 4% above 300. By branch, counted from the lowest at each wavevector, the first 6 carry 19, 25, 30, 4, 2 and 1%, and the other 60 together 20%.", "These are the 8 modes with the largest shares of the heat on this mesh of 375 wavevectors, each with its number of equivalent wavevectors, its frequency, speed and lifetime, and their joint share: branch 3 at q = (1/5, 0, 0), ×6, 32 cm⁻¹, 4.2 km/s, 8.4 ps, 7.8%; branch 3 at q = (0, 0, 1/5), ×2, 28 cm⁻¹, 4.9 km/s, 14 ps, 4.4%; branch 3 at q = (0, 1/5, 1/5), ×6, 42 cm⁻¹, 4.2 km/s, 5.0 ps, 3.8%; branch 3 at q = (1/5, 0, 1/5), ×6, 41 cm⁻¹, 4.2 km/s, 4.6 ps, 3.4%; branch 1 at q = (1/5, 0, 0), ×6, 16 cm⁻¹, 2.3 km/s, 12 ps, 3.1%; branch 2 at q = (1/5, 0, 1/5), ×6, 24 cm⁻¹, 2.4 km/s, 11 ps, 2.9%; branch 2 at q = (1/5, 0, 0), ×6, 18 cm⁻¹, 2.3 km/s, 9.9 ps, 2.8%; branch 2 at q = (0, 1/5, 1/5), ×6, 22 cm⁻¹, 2.4 km/s, 9.1 ps, 2.3%. The modes nearest Γ also stand for the longer waves that the mesh misses, so their shares, and those of the lowest frequencies, depend on the mesh.", "It would be 6% higher without four-phonon scattering, the same with one isotope of each element, and the same by relaxation times, which treat every collision as resisting the flow. Tunnelling between modes gives 44% of it, or 0.52 W/(m K), which is left out of the shares of the heat above. Our own correction for the longest sound waves, which phono3py's mesh samples poorly, gives 8% of the conductivity. In grains of 100 nm, whose walls scatter every phonon, it is 1.09 W/(m K), or 92% as much. That includes 0.52 W/(m K) of tunnelling, which was calculated again with the walls' scattering added to the modes' widths. Of the heat in those grains, tunnelling aside, half is carried below 48 cm⁻¹ and nine tenths below 132, and the lowest three branches carry 70%. With tunnelling, the conductivity within such a grain is 1.00 W/(m K) along a, 1.00 along b and 1.28 along c. Tunnelling isn't calculated again for the mean values without four-phonon scattering and with one isotope of each element, but is held at 0.52 W/(m K).", "By the fitted force constants, the lowest optical mode at Γ is 65 cm⁻¹, moving the atoms mostly perpendicular to c, with 83% of its kinetic energy on Ba (42% on Ba2 and 32% on Ba1); and the lowest mode of the waves that double the cell, at q = (1/2, 0, 1/2), is 50 cm⁻¹, moving the atoms mostly perpendicular to c, with 79% of its kinetic energy on Ba (32% on Ba2 and 24% on Ba3) and 13% on Ir. A mode can be low because its atoms are heavy, so these shares needn't show which atom is held most loosely.", "At 600 K its phonons are strongly damped. Heat then also shifts their frequencies, which is left out, and can change the value by a third or more.", "A separate calculation of its harmonic spectrum, by frozen waves, found no imaginary mode at its own wavevectors.", "The remaining notes are on the crystal's structure and ground state.", "The magnetic order is undecided, since the lowest states are too close to rank with confidence.", "The gap depends on the order: in r²SCAN and on the same k-points, another state, with opposed spins and no net moment, has a gap that is 0.19 eV wider.", "A distortion to a lower symmetry strains the crystal by up to 0.6% and shifts atoms by up to 0.04 Å, which is averaged out in the structure that is given.", "Without a U, the gap in r²SCAN of a compound with moments on an open d shell can be several times too narrow."]}, "run_times": {"this_property": ["Drawing of randomly displaced supercells: 2 s on 4 vCPUs (AMD EPYC).", "r²SCAN single point, 68 runs (spin-polarised): from 63 s (66 atoms, 18 k-points) to 12 min (110 atoms, 36 k-points) on 16 vCPUs (AMD EPYC), summing to 4.6 h.", "phono3py and FourPhonon, phonon Boltzmann transport with three-phonon scattering and randomly sampled four-phonon processes, after a fit of force constants to given forces (22 atoms, 375 three-phonon q-points): 5.7 min on 16 vCPUs (AMD EPYC).", "Together these used 75 vCPU-hours."]}}